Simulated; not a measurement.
{"formula": "MnFe2O4", "space_group": "Fd-3m", "property": "the formation energy and the cohesive energy", "method": {"name": "the RPA on formation and cohesion, starting from the crystal as relaxed in r²SCAN+U (U = 1.7 eV on Mn and 2.5 eV on Fe)", "program": "VASP 6.6.1", "as_run": ["VASP calculated the energy by the RPA, with exact exchange, on r²SCAN's orbitals, for the structure that r²SCAN+U relaxed, and moved no atom."], "by_quantity": ["formation energy: RPA; from α-Mn, ferromagnetic bcc Fe and O₂ molecules", "cohesive energy: RPA"], "in_general": "Exact exchange plus correlation in the random-phase approximation (RPA), on r²SCAN's orbitals, for the relaxed crystal, its elements and most free atoms, without vibrations. It takes metals and magnets. In our tests it missed 41 measured formation enthalpies by 0.05 eV per atom on average, and r²SCAN by 0.07. Twelve light insulators' cohesive energies were 0.1 to 0.4 eV per atom below the measurements in Goldzak et al. (2022). VASP gives the exchange and correlation energies. In a second check, our DFT code repeats them for the crystal and most elements, but no free atom. Our own scripts combine and extrapolate runs with several cutoffs, k-meshes, boxes and frozen cores.", "caveats": ["In our tests on six magnetic compounds with O, S or F and no f element, VASP's RPA missed the measured formation enthalpies by 0.05 eV per atom on average (r²SCAN by 0.08), and bound NiO 0.12 too weakly.", "The error is judged from the changes with the k-mesh and from tests against a second program. The cohesive energy's error also has an allowance for the free atoms, which is largest, and partly a guess, for an open d shell. Both errors leave out the RPA's own error.", "The RPA's orbitals, r²SCAN's and not PBEsol's, were chosen here partly because they matched measured energies and volumes slightly better, in tests that may have included this crystal.", "It is calculated as a normal spinel, with all the Mn on the tetrahedral sites. Real samples are partly inverted."]}, "notes": ["VASP calculated the energy by the RPA, with exact exchange, on r²SCAN's orbitals, for the structure that r²SCAN+U relaxed, and moved no atom.", "In our tests on six magnetic compounds with O, S or F and no f element, VASP's RPA missed the measured formation enthalpies by 0.05 eV per atom on average (r²SCAN by 0.08), and bound NiO 0.12 too weakly. Our DFT code's RPA bound NiO and MnO 0.03 and 0.09 more weakly than VASP's did, so a formation energy's error allows 0.03 eV for each μB.", "The error is judged from the changes with the k-mesh and from tests against a second program. The cohesive energy's error also has an allowance for the free atoms, which is largest, and partly a guess, for an open d shell. Both errors leave out the RPA's own error. The calculations went as far as 64 k-points for MnFe₂O₄."], "values": {"formation_energy_by_the_RPA_in_eV_per_atom": "-1.82 (from α-Mn, ferromagnetic bcc Fe and O₂ molecules)", "cohesive_energy_by_the_RPA_in_eV_per_atom": 4.78}, "structure": {"origin_choice": 2, "cell": {"a": 8.532}, "sites": [["Mn", "8a", 0.125, 0.125, 0.125], ["Fe", "16d", 0.5, 0.5, 0.5], ["O", "32e", 0.2613, 0.2613, 0.2613]], "relaxed_in": "r²SCAN+U (U = 1.7 eV on Mn and 2.5 eV on Fe)", "starting_structure": "a measured one from the Crystallography Open Database"}, "notes_on_the_results": {"notes": ["Formation energy by the RPA: −1.82 ± 0.07 eV per atom, from α-Mn (space group I-43m), ferromagnetic bcc Fe (space group Im-3m) and O₂ molecules, whose energies were found beforehand. That form of Mn is over our size limit for this set-up of the RPA, so its energy is taken as that of antiferromagnetic γ-Mn (space group I4/mmm), less the 64 meV per atom by which PBE puts that above it. r²SCAN makes the moments of metallic Mn too large, so the magnetic part of its energy is the RPA's on PBEsol's orbitals, which in VASP lowers the metal's energy by 0.03 eV for each Mn atom. r²SCAN makes the moments of metallic Fe too large, so the magnetic part of its energy is the RPA's on PBEsol's orbitals, which in VASP raises the metal's energy by 0.03 eV for each Fe atom. Solid Fe is as r²SCAN+rVV10 relaxed it, and Mn as PBE did.", "r²SCAN+U itself gives a formation energy of −1.826 eV per atom, from Mn's fitted energy, Fe's fitted energy and O₂'s fitted energy.", "Cohesive energy by the RPA: 4.78 ± 0.19 eV per atom, from free atoms, without zero-point motion. For comparison, it gives 2.46 for α-Mn, 4.2 ± 0.6 for ferromagnetic bcc Fe and 2.46 for O₂ molecules, in eV per atom.", "On the same structure as the RPA, exact exchange alone gives 2.5 eV per atom.", "MnFe₂O₄ was run with spin, in the magnetic order that it was relaxed in, and r²SCAN's orbitals give it up to 4.1 μB on an atom."], "on_the_method": {"uncertainty_of_the_calculation": {"formation energy": "0.07 eV per atom", "cohesive energy": "0.19 eV per atom"}}}, "run_times": {"this_calculation": ["Choice of k-meshes: 1 s on 4 vCPUs (AMD EPYC).", "VASP, r²SCAN ground state, 2 runs (14 atoms, spin-polarised): 55 s (2×2×2 k-mesh) and 5.6 min (6×6×6 k-mesh) on 16 vCPUs (Intel Xeon).", "VASP, RPA@r²SCAN total energy with its ground state (14 atoms, 2×2×2 k-mesh, 540 eV cutoff, all bands, 360 eV response cutoff, spin-polarised): 3.1 h on 32 vCPUs (AMD EPYC).", "VASP, RPA@r²SCAN total energy at reduced cutoffs with its ground state (14 atoms, 2×2×2 k-mesh, 400 eV cutoff, bands to 220 eV, 150 eV response cutoff, spin-polarised): 11 min on 16 vCPUs (Intel Xeon).", "VASP, RPA@r²SCAN total energy at reduced cutoffs with its ground state, 2 runs (14 atoms, 400 eV cutoff, bands to 220 eV, 150 eV response cutoff, spin-polarised): 32 min (3×3×3 k-mesh) and 1.8 h (4×4×4 k-mesh) on 32 vCPUs.", "Together these used 179 vCPU-hours."]}}